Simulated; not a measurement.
{"formula": "CuPtRhS4", "space_group": "Imma", "property": "elastic stiffness", "method": {"name": "r²SCAN, from the stresses under strains of about 1% with the atoms relaxed, at 0 K", "program": "dft", "known_error": "In our tests of r²SCAN on semiconductors and insulators without moments, the bulk modulus was typically 6% from the measured one (167 crystals), and the shear modulus 4%, mostly too high (57)."}, "notes": ["The constants are the independent ones, in Voigt's notation, with x along a and y in the plane of a and b.", "The first three moduli are a polycrystal's, as Hill's means of Reuss's and Voigt's bounds, and they give the sound speeds and the Debye temperature. The hydrostatic bulk modulus is a single crystal's, in the limit of zero pressure. The minimum conductivity is Cahill's estimate of what vibrations alone would carry in the same solid fully disordered, at high temperature, and isn't the crystal's.", "An elastically stable crystal can still have unstable vibrations.", "The values leave out spin–orbit coupling.", "The remaining notes are on the crystal's structure and ground state.", "r²SCAN puts Cu's and Ag's filled d levels too high, so such a compound's gap is typically 0.6 to 1.1 eV too narrow, and can close."], "structure": {"cell": {"a": 6.953, "b": 7.032, "c": 9.889}, "sites": [["Cu", "4e", 0, 0.25, 0.6298], ["Pt", "4a", 0, 0, 0], ["Rh", "4c", 0.25, 0.25, 0.25], ["S", "8h", 0, 0.021, 0.2415], ["S", "8i", 0.2326, 0.25, 0.0107]], "relaxed_in": "r²SCAN", "starting_structure": "a calculated one from the Alexandria database"}, "values": {"bulk_modulus_GPa": 116, "shear_modulus_GPa": 51.7, "young_modulus_GPa": 135, "poisson_ratio": 0.31, "elastically_stable": true, "elastic_constants_GPa": {"C11": 178, "C12": 77.8, "C13": 83.6, "C22": 194, "C23": 84.0, "C33": 181, "C44": 55.0, "C55": 52.8, "C66": 48.6}, "density_g_per_cm3": 6.73, "hydrostatic_bulk_modulus_GPa": 116, "bulk_modulus_bounds_GPa": [116, 116], "shear_modulus_bounds_GPa": [51.5, 51.8], "universal_anisotropy_index": 0.02, "bulk_over_shear_modulus": 2.24, "young_moduli_along_x_y_z_GPa": [130, 144, 127], "linear_compressibilities_along_x_y_z_per_TPa": [3.1, 2.68, 2.85], "longitudinal_sound_speed_km_per_s": 5.24, "transverse_sound_speed_km_per_s": 2.77, "mean_sound_speed_km_per_s": 3.1, "debye_temperature_K": 357, "minimum_lattice_thermal_conductivity_W_per_m_K": 0.9}, "ground_state": {"method": "r²SCAN", "program": "dft", "energy_above_hull_meV_per_atom": 0, "magnetic_order": "none"}, "run_times": {"this_property": ["r²SCAN relaxation in a fixed cell for the elastic constants, 7 runs (14 atoms, 6×6×6 k-mesh): from 12 s (2 steps) to 27 s (4 steps) on 16 vCPUs, summing to 2.5 min."]}}